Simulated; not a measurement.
{"formula": "HfTa3Co2", "space_group": "Fmm2", "property": "Bader charges", "method": {"name": "r²SCAN, with Bader's analysis of the density", "program": "our DFT code", "known_error": "In our tests on over 100 crystals, our DFT code's and VASP's mean charges of an element differed by 0.01 e in the median, and by about 0.3 e at most, in perchlorates, where our DFT code's match a calculation with all the electrons."}, "notes": ["Sites are numbered by element in the order of the structure's list, and are given only where an element's atoms differ by 0.05 e or more.", "A Bader charge is not an oxidation state: in a salt it's usually smaller, and in an alloy it also counts how the atoms share the space.", "Our own script averages the atoms' charges, and gives any maximum of the density on a bond between two like atoms of a non-metal or metalloid to those atoms.", "Electrons between the atoms, as in an electride, count as an atom's unless the density has a maximum there.", "The values leave out spin–orbit coupling.", "The remaining notes are on the crystal's structure and ground state.", "r²SCAN puts the magnetic metals Cr, Fe and Co too low in energy beside many of their compounds, so one that has been made can seem unstable, most of all where that element is among its competing phases."], "values": {"mean_charges_e": {"Hf": 1.23, "Ta": 0.5, "Co": -1.37}, "charges_of_unlike_sites_e": {"Ta1": 0.42, "Ta2": 0.55}, "mean_basin_volumes_Å3": {"Hf": 14.1, "Ta": 16.9, "Co": 14.9}}, "structure": {"cell": {"a": 5.065, "b": 8.731, "c": 8.555}, "sites": [["Hf", "4a", 0, 0, 0], ["Ta", "4a", 0, 0, 0.3283], ["Ta", "8c", 0, 0.1615, 0.6605], ["Co", "8b", 0.25, 0.25, 0.4092]], "relaxed_in": "r²SCAN", "starting_structure": "a calculated one from the Open Quantum Materials Database"}, "ground_state": {"method": "r²SCAN", "program": "our DFT code", "energy_above_hull_meV_per_atom": 69, "magnetic_order": "none"}, "run_times": {"this_property": ["Our DFT code, r²SCAN single point with Bader charges (6 atoms, 10×10×10 k-mesh): 49 s on 4 vCPUs (AMD EPYC)."]}}